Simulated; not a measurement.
{"formula": "Y2Se3", "space_group": "Fddd", "property": "point defect", "of": {"defect": "Ca on Y's site", "site": ["Y", "16g", 0.125, 0.125, 0.3779]}, "method": {"name": "HSE06 supercell at one k-point, with the atoms held where r²SCAN+rVV10 left them after a search in PBEsol, and corrected for its size", "program": "VASP 6.6.1, with our DFT code for the band gap and the permittivities, and pydefect 0.10.1 for the correction"}, "notes": ["Only the nearest neighbours are listed, so longer bonds may be left out.", "A shallow level's depth isn't the hybrid's own, since the model takes its mass and permittivity from the study in r²SCAN.", "The remaining notes are on the crystal's structure and ground state.", "The gap in r²SCAN+rVV10 is typically 20 to 30% too narrow, by our tests."], "caution": "Some of these results are doubtful; see the notes after them.", "structure": {"origin_choice": 2, "cell": {"a": 8.176, "b": 11.46, "c": 24.404}, "sites": [["Y", "16g", 0.125, 0.125, 0.0409], ["Y", "16g", 0.125, 0.125, 0.3779], ["Se", "16e", 0.368, 0.125, 0.125], ["Se", "32h", 0.1178, 0.3729, 0.2063]], "relaxed_in": "r²SCAN+rVV10", "starting_structure": "a calculated one from the Materials Project"}, "values": {"host_band_gap_eV": 2.07, "stable_charges": [0, -1], "transition_levels": [{"charges": "0/-1", "above_valence_band_eV": 0.04, "below_conduction_band_eV": 2.03, "kind": "shallow acceptor"}]}, "ground_state": {"method": "r²SCAN+rVV10", "program": "our DFT code", "energy_above_hull_meV_per_atom": 0, "magnetic_order": "none"}, "notes_on_the_results": {"notes": ["Charges from +1 to −1 were calculated, in a supercell of 60 atoms whose images lie 11.5 Å apart. There, at one mean-value k-point, away from Γ, VASP relaxed ten defect structures with PBEsol, and then, with r²SCAN+rVV10, the best at each charge that the defect held. A relaxation stops, often at its first step in the second functional, once it is predicted to gain under 4 meV more in the first or 8 meV in the second, and that gain is counted. One that runs out of steps may have up to 50 meV left. The size correction (after Kumagai and Oba) uses a static permittivity of 14.3 to 15.1 by axis. Of two sites it is on the one that is lowest at a charge of −1, by 0.12 eV in PBEsol. Its other charges were started only there, and on another site its levels may differ.", "VASP then ran HSE06 on two of the defect's structures and on the perfect cell, with the atoms held. Those are the states that were stable in r²SCAN or might become so, and the hybrid hasn't tested any other charge. The valence-band top is the perfect cell's highest level, moved by r²SCAN's step from its k-point to the true top, and the gap of 2.1 eV is HSE06's by our DFT code.", "As the Fermi level rises through the gap, the defect's charge goes from 0 to −1. (0/−1) is shallow: no deeper state of its hole was found, and a hydrogen-like model with a calculated band mass of 0.64 free-electron masses binds it by roughly 0.04 eV. No positive state was found to be stable in the gap.", "Counting from the valence-band top, the study from r²SCAN+rVV10's energies, in the same gap, has (0/−1) shallow, about 0.04 eV from the valence-band top by a hydrogen-like model.", "At a charge of −1, it has 6 Se at 2.91 to 2.94 Å, where Y had 6 Se at 2.86 Å.", "In HSE06 some of the charge is in a band at a charge of 0, so that state is left out.", "These further numbers aren't settled. A state at a charge of 0 isn't counted, since some of the charge is in a band. If it is counted, then by HSE06's own states, at 0 and −1, (0/−1) lies 0.07 eV above the valence-band top. The energy of so spread a hole depends on the cell. At its one k-point, the perfect crystal's highest filled level lies 0.13 eV below the valence-band top, and the hole gains up to 0.08 eV by exchange with itself."], "on_the_method": {"known_error": "Only two deep acceptors' levels were checked, which were 0.06 and 0.13 eV deeper than measured."}}, "run_times": {"this_property": ["Our DFT code, r²SCAN single point (20 atoms, 25 k-points): 19 s on 4 vCPUs (AMD EPYC).", "Our DFT code, r²SCAN single point (20 atoms, 96 k-points): 13 s on 16 vCPUs (AMD EPYC).", "Our DFT code, r²SCAN single point with band energies (20 atoms, 25 k-points, bands at 33 k-points): 14 s on 16 vCPUs (AMD EPYC).", "Our DFT code, r²SCAN single point with band energies (20 atoms, 25 k-points, bands at 8 k-points): 22 s on 4 vCPUs (AMD EPYC).", "Our DFT code, HSE06 single point with band energies (20 atoms, 25 k-points, bands at 1 k-point): 2.8 min on 32 vCPUs (AMD EPYC).", "Our DFT code, r²SCAN single point with band energies (20 atoms, 32 k-points, bands at 4 k-points): 20 s on 4 vCPUs (AMD EPYC).", "Our DFT code, r²SCAN DFPT Γ-point phonons, permittivity and Born charges with their ground state (20 atoms, 32 k-points, further k-points of its own for the field's response): 2.4 min on 16 vCPUs (AMD EPYC).", "pydefect, finite-size charge corrections, 15 runs: 2 to 3 s each on 4 vCPUs (AMD EPYC), summing to 38 s.", "Its runs, timed or not, include those on the perfect crystal, and the semilocal search for the defect's structures."]}}